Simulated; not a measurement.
{"film": "amorphous HfAl₂O₅", "guest": "Rh", "charge": "+1", "method": "Plane-wave PAW DFT in our DFT code, at Γ, in fixed periodic cells with one added atom of the guest. Many starts were proposed by a learned potential, and r²SCAN found every structure here, with a cutoff of 330 eV, coarse grids and a held total spin. Energies are single points at those structures, with a free spin and the program's search for lower electronic states, in r²SCAN, r²SCAN+rVV10 and PBEsol at 570 eV, and in HSE06 and DD-PBE0 at 510 eV. (The cutoffs are smooth, and the program's warnings quote their upper ends, 10% higher.) Another method may prefer another site, spin or path than r²SCAN's. DD-PBE0 is PBE0 with 1/ε∞ of exact exchange, here 0.3. A full shell with a wide gap was tested for a magnetic state only in r²SCAN. There is no spin–orbit coupling, and no thermal or zero-point term. A cell's highest filled and lowest empty Kohn–Sham levels are given where they lie at the guest, shifted for its images, which can put them outside the gap.", "cells": "The film is modelled by 6 periodic cells, with no surface, which were chosen from 8 for a low energy and a wide gap. First the learned potential PET-MAD-S 1.6 quenched them from the melt at a median rate of about 70 K/ps, with springs to keep hot anions from pairing. r²SCAN, in an earlier build of our DFT code, then aged each by keeping whichever of over 100 local disturbances lowered it, and r²SCAN+rVV10 relaxed it to zero stress. This record uses 2 of them.", "check_against_measurements": "This film and charge haven't been checked. In the method's main check, which it missed, singly charged ions' barriers in SiO₂ and As₂Se₃ were about a quarter too low. Six looser comparisons were from 56% too low to 31% too high, and four disputed or doubtful measurements were missed by factors of 2 to 9.", "known_errors": "Cells' barriers scatter by a median 21% of their mean. A missed chain leaves a barrier too high, and a missed site too low. Searched twice as hard from another seed, 11 barriers under 2.8 eV moved by a mean of 7% (37% at worst). Higher ones are usually too high: 11 moved by a mean of 12% (39% at worst), mostly downwards. The RPA, at r²SCAN's structures, differed from 113 full shells' barriers by a mean of 4%, and VASP's r²SCAN from 14 barriers by 1%. In cells four times as large, 9 barriers at charge +1 moved by a mean of 1.4%, and 3 other saddles weren't found again. Real films have rarer and deeper traps, and other defects, than a few small cells do.", "film_alone": {"atoms_in_a_cell": {"Al": 28, "Hf": 14, "O": 70}, "density_g_per_cm3": 5.83, "r²SCAN_permittivity_at_Γ_as_a_median_of_three_cells": {"static": 13.56, "optical": 3.38}, "gap_at_Γ_eV": {"r²SCAN": 4.77, "r²SCAN+rVV10": 4.72, "PBEsol": 4.12, "HSE06": 5.89, "DD-PBE0": 7.15}}, "definitions": "A cell's barrier is the highest top on the lowest chain of hops found that takes the guest from its lowest site to a site at least 10 Å away, and counts from the lowest site. The search, in r²SCAN, pulled the guest from the low sites in many directions, ran elastic bands between some of them, converged the saddles that mattered, and relaxed to both sides of each. The other methods were run only at the first site and r²SCAN's one or two highest tops, so they can miss their own highest. It's that atom's own barrier, with no field and no other defect. The charge is the whole cell's, and the barrier has no correction for its images. The film's strain energy is that of its atoms as they stand, with the guest taken away, over the untouched film. Its lasting change compares the last site with the first, each emptied and relaxed. Two of the film's atoms count as bonded up to 0.33 Å over their covalent radii's sum, unless both are Si, Ge, B or P and they share two or more N, O or C neighbours. A bond is listed as broken or made only if their distance also changes by over 0.5 Å, and a metal's contacts with metals, Si or Ge aren't listed.", "this_charge's_mean_energy_over_the_stablest_at_mid-gap_eV": {"r²SCAN": 0.0, "HSE06": 0.0}, "methods_spread_percent_of_r²SCAN's": 16, "methods_agree_on_the_cells'_order": true, "rates": {"about": "log₁₀ of the rate a second of such a move, from each method's mean barrier, with an assumed prefactor of 10¹³ a second, no field, and the film and the charge unchanged. An error of 0.2 eV is 1.5 powers of ten at 400 °C.", "100 °C": {"r²SCAN": -23.2, "r²SCAN+rVV10": -23.1, "PBEsol": -17.7, "HSE06": -22.8, "DD-PBE0": -23.5, "r²SCAN's_slowest_and_fastest_cells": [-26.2, -20.1]}, "400 °C": {"r²SCAN": -7.1, "r²SCAN+rVV10": -7.0, "PBEsol": -4.0, "HSE06": -6.8, "DD-PBE0": -7.2, "r²SCAN's_slowest_and_fastest_cells": [-8.7, -5.4]}}, "by_cell": {"cell 1": {"search": "10 paths that a learned potential proposed, 457 pulls and 21 bands met 265 sites and 50 converged saddles, in 18,146 force calls, of which the last 3,408 gained little or nothing.", "r²SCAN": {"lowest_site": {"film's_bonds_changed": {"broken": {"Al–O": 9, "Hf–O": 6}, "made": {"Al–O": 2, "Hf–O": 6}}, "neighbours_Å": "O 2.08, O 2.10, O 2.16, O 2.19, O 2.54, Hf 2.58", "guest's_Bader_charge_e": 0.43, "cell's_moment_μB": 0, "highest_filled_level": {"over_the_film's_valence_edge_eV": 1.46, "share_on_the_guest": 0.69}, "lowest_empty_level": {"over_the_film's_valence_edge_eV": 3.66, "share_on_the_guest": 0.62}, "film's_strain_energy_eV": 0.62}, "highest_top": {"distance_from_the_lowest_site_Å": 2.8, "film's_bonds_changed_since_then": {"broken": {"Al–O": 2}, "made": {"Al–O": 2}}, "neighbours_Å": "O 2.02, O 2.04, O 2.16, O 2.32, Al 2.49, Hf 2.54, O 2.66", "guest's_Bader_charge_e": 0.47, "cell's_moment_μB": 0.0, "guest's_Hirshfeld_moment_μB": 0.04, "highest_filled_level": {"over_the_film's_valence_edge_eV": 1.34, "share_on_the_guest": 0.68}, "lowest_empty_level": {"over_the_film's_valence_edge_eV": 2.77, "share_on_the_guest": 0.6}, "film's_strain_energy_eV": 1.05}, "hops": [{"top_eV": 2.63, "next_site_eV": 1.65, "neighbours_there_Å": "O 2.06, O 2.06, O 2.10, O 2.25, O 2.49, Hf 2.50", "guest_moves_Å": 2.4, "film's_largest_move_Å": 1.3, "lesser_sites_passed": 4}, {"top_eV": 2.9, "neighbours_at_the_top_Å": "O 2.02, O 2.04, O 2.16, O 2.32, Al 2.49, Hf 2.54, O 2.66", "next_site_eV": 1.38, "neighbours_there_Å": "O 1.99, O 2.03, O 2.17, O 2.18, O 2.64, Al 3.12", "guest_moves_Å": 2.9, "film's_largest_move_Å": 1.4, "lesser_sites_passed": 1}, {"top_eV": 2.57, "neighbours_at_the_top_Å": "O 2.06, O 2.08, O 2.12, O 2.31, O 2.44, Al 2.44, Al 2.63, Hf 2.63", "next_site_eV": 0.99, "neighbours_there_Å": "O 2.11, O 2.13, O 2.23, O 2.39", "guest_moves_Å": 3.5, "film's_largest_move_Å": 0.9, "lesser_sites_passed": 1}, {"top_eV": 1.65, "neighbours_at_the_top_Å": "O 2.09, O 2.18, O 2.28, O 2.36, O 2.60", "next_site_eV": 0.01, "guest_moves_Å": 3.5, "film's_largest_move_Å": 2.7, "lesser_sites_passed": 5}, {"top_eV": 2.25, "neighbours_at_the_top_Å": "O 2.04, O 2.15, O 2.31, O 2.35, Al 2.39, O 2.64", "next_site_eV": 0.85, "neighbours_there_Å": "O 2.02, O 2.03, O 2.16, O 2.39, Al 2.46", "guest_moves_Å": 1.8, "film's_largest_move_Å": 1.0}, {"top_eV": 1.06, "top_is": "the highest point of a pull or a band, as no saddle converged", "neighbours_at_the_top_Å": "O 2.00, O 2.25, O 2.47, O 2.52", "next_site_eV": 0.29, "neighbours_there_Å": "O 2.00, O 2.04, O 2.26, O 2.40", "guest_moves_Å": 1.4, "film's_largest_move_Å": 0.5}], "film's_bonds_changed_at_the_end": {"broken": {"Al–O": 4, "Hf–O": 5}, "made": {"Al–O": 6, "Hf–O": 4}}, "lasting_change_in_the_film_eV": -0.96}}}, "doubts": ["Some of these results are doubtful; see the notes after them."], "notes_on_the_results": {"doubts": ["The search in cell 2 was still finding lower chains or sites near its end."]}, "run_times": ["further relaxations at one charge, in r²SCAN at the searches' cutoff, in our DFT code, 2 runs (113 atoms): 92 to 115 s each on one H100.", "a stretch of the search for hops, in r²SCAN at the searches' cutoff, in our DFT code, 7 runs (113 atoms): 386 to 3,474 s each on one H100.", "searches for saddles and their ends with a learned potential, and not DFT, 6 runs (113 atoms): 458 to 631 s each on one shared H100.", "saddles from proposed paths, in r²SCAN at the searches' cutoff, in our DFT code, 3 runs (113 atoms): 263 to 309 s each on one H100.", "bands that could complete a lower chain, in r²SCAN at the searches' cutoff, in our DFT code, 3 runs (113 atoms): 25 to 61 s each on one H100.", "single points in r²SCAN, with the search for lower states, in our DFT code, 9 runs (112 to 113 atoms): 149 to 4,313 s each on 8 vCPUs (AMD EPYC, AMD EPYC 9755, Intel Xeon).", "single points in r²SCAN, then r²SCAN+rVV10, then PBEsol, with the search for lower states, in our DFT code, 5 runs (113 atoms): 366 to 705 s each on 8 vCPUs (AMD EPYC 9755).", "single points in HSE06, then DD-PBE0, with the search for lower states, in our DFT code, 5 runs (113 atoms): 41 to 71 s each on one H100.", "relaxations of the film with the guest taken out, in r²SCAN at the searches' cutoff, in our DFT code, 3 runs (112 atoms): 144 to 282 s each on 4 vCPUs (AMD EPYC, AMD EPYC 9755)."]}